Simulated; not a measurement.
{"formula": "Sn3O4", "space_group": "P2_1/c", "property": "vacancy", "of": {"defect": "Sn vacancy", "site": ["Sn", "4e", 0.3263, 0.0018, 0.7091], "charge": 0}, "method": {"name": "r²SCAN+rVV10 supercell, relaxed in a fixed cell", "program": "dft", "known_error": "In 25 pure metals the vacancy's energy was 0.3 eV from the measured one on average and up to 1.1 eV off, and five vacancies other than O's in compounds with a gap were 0.2 to 1.1 eV too low; no alloy or metallic compound was checked, and of magnetic compounds only two oxides, whose O vacancies were 0.3 and 0.9 eV too high."}, "notes": ["It is in a supercell of 70 atoms that repeats every 10.4 Å.", "Only the neutral defect was calculated, though in a crystal with a gap a charged one may cost less.", "An element's sites are numbered in the order in which the structure lists them.", "The values leave out spin–orbit coupling.", "The remaining notes are on the crystal's structure and ground state.", "The gap in r²SCAN+rVV10 is typically 20 to 30% too narrow, by our tests."], "caution": "Some of these results are doubtful; see the notes after them.", "values": {"formation_energy_with_its_atom_put_in_its_element_eV": 5.11, "the_same_with_no_atom_moved_eV": 6.14, "element_as": "grey Sn (space group Fd-3m)", "change_of_net_moment_muB": 0.1}, "structure": {"cell": {"a": 8.142, "b": 4.843, "c": 5.751, "beta": 94.85}, "sites": [["Sn", "2a", 0, 0, 0], ["Sn", "4e", 0.3263, 0.0018, 0.7091], ["O", "4e", 0.0965, 0.1975, 0.7245], ["O", "4e", 0.2313, 0.6802, 0.5028]], "relaxed_in": "r²SCAN+rVV10", "starting_structure": "a calculated one from the Materials Cloud three-dimensional crystals database, as copied in the data set Massive Atomic Diversity"}, "ground_state": {"method": "r²SCAN+rVV10", "program": "dft", "energy_above_hull_meV_per_atom": 25, "magnetic_order": "none"}, "notes_on_the_results": {"notes": ["Of the sites that DFT relaxed, the cheapest is Sn2.", "Relaxing moves the nearest atoms: 3 O by 0.01 to 0.11 Å outwards.", "The crystal's gap in r²SCAN+rVV10 is 2.08 eV, and the vacancy leaves 2.0 empty states about 0.1 eV above the valence band.", "Many real oxides, nitrides and halides trap a hole on one or two anions beside a cation's vacancy, and a functional without exact exchange tends to spread it. So such a vacancy's empty levels may lie much deeper in the gap, and nothing here shows that it is a shallow acceptor.", "A learned potential (PET-OMat) gave DFT its first guesses, and found no other low minimum by pushing the atoms around this vacancy. Seven further starting structures for DFT had a new bond between two of the vacancy's anions. Those gave no clearly lower form. Also relaxed: Sn1 from its first guess, 0.14 eV higher (its largest move is Sn's 1.58 Å and its shortest new contact is O–Sn at 1.99 Å); Sn2 from a starting structure with bonded anions, 1.15 eV higher (its largest move is O's 1.06 Å and its shortest new contact is O–O at 1.47 Å); Sn2 from a starting structure with bonded anions, 1.35 eV higher (its largest move is O's 1.16 Å and its shortest new contact is O–O at 1.48 Å); Sn1 from a starting structure with bonded anions, 4.27 eV higher.", "The crystal lies above a mixture that has elemental Sn, so Sn's chemical potential in it may be above the element's, which would raise the energy by as much."]}, "run_times": {"this_property": ["The learned potential PET-OMat, relaxations of a supercell with a vacancy (69 atoms, 2 defect positions): 44 s on 16 vCPUs (AMD EPYC).", "r²SCAN+rVV10 relaxation in a fixed cell, 14 runs (8 k-points): from 39 s (69 atoms, 5 steps) to 2.5 min (69 atoms, spin-polarised, 8 steps) on 16 vCPUs, summing to 20 min.", "r²SCAN+rVV10 single point, 24 runs (69 atoms): from 12 s (8 k-points) to 2.5 min (8 k-points, spin-polarised) on 16 vCPUs, summing to 24 min.", "r²SCAN+rVV10 single point, 2 runs (14 atoms): 9 s (40 k-points) and 15 s (90 k-points) on 4 vCPUs (AMD EPYC).", "Together these used 12 vCPU-hours.", "Its runs, timed or not, include those on the perfect crystal, but not any shared ones behind its element's energy."]}}